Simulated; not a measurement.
{"film": "Mo", "face": "Mo(110)", "precursor": "Mo(N(CH3)2)4", "co_reactants": ["HCOOH"], "about": "A calculated cycle of thermal atomic layer deposition (ALD), in growth on one face of the film itself, so it says nothing of nucleation on another material. Its values are calculated, and use a measurement only where they say so. The precursor and the process may never have been tried, and volatility wasn't calculated. * marks an adsorbed species, (g) a gas and (s) a solid. Formulas show which atoms are joined, and no multiple bonds.", "caveat": "In rev-vdW-DF2's tests of this slab with Cl, CO and an adatom, a finer k-mesh than the energies' moved an energy of adsorption by up to 0.03 eV (1.5%), a wider cell (where the site was the same) by 0.02 eV (0.8%), and more held layers by 0.02 eV (0.9%), where the percentages are of those energies' mean size.", "series": ["Thermal ALD on Mo(110) with HCOOH, in which the metal's precursor changes", "Thermal ALD on Mo(110) from Mo(N(CH3)2)4, in which the co-reactant changes", "Thermal ALD from Mo(N(CH3)2)4 and HCOOH, in which the film or its face changes"], "conditions": "Mo(N(CH3)2)4 at 10 Pa for 2 s, then HCOOH at 100 Pa for 10 s, each followed by 5 s in vacuum.", "method": {"slab": "The slab was cut from the crystal at rev-vdW-DF2's lattice (a = 3.149 Å), and is 6.7 Å thick, with its lowest 50% of atoms held.", "dft": "Plane-wave PAW DFT in our DFT code. Each adsorbed fragment and each step was calculated alone on a slab about 11 to 14 Å wide. Learned potentials proposed poses and paths, and rev-vdW-DF2 gave the structures and the adsorbates' harmonic vibrations. r²SCAN+rVV10, optB88-vdW and RPBE are single points on those. optB88-vdW is close kin to rev-vdW-DF2, so their agreement shows little. RPBE has no dispersion, and can leave a molecule unbound on those structures, which acts as a false barrier to its landing, so its kinetics means little for bulky precursors.", "network": "The steps were listed by rule: the loss of each ligand, the scissions of small fragments, chosen transfers of H and of ligands, and the ways to volatile products. A step outside that list may be faster. A metal complex or silane that any of our cycles doses is taken only in the pose in which it lands, even where a step makes it on the face. Some have a form that is lower by 0.2 to about 2 eV, so such a step can be far too slow. A larger ligand breaks down only by the one or two routes that a rough search with the learned potential PET-MAD found easiest, and takes H in one order. That choice matters: for one Ru precursor, adding other cycles' carbon fragments cut the growth 7 to 600 times, and the precursor's own deposition thousands of times.", "rates": "Harmonic transition-state theory, on the adsorbates' own modes less a saddle's lowest, with those under 50 cm⁻¹ raised to that, and ideal gases with their full entropy. There's no tunnelling, and equivalent paths count once. Diffusion and a molecule's landing in its adsorbed state are assumed to have no barrier. An atom joins or leaves a solid, with no barrier, as a bare adatom. On a flat face a lone one usually lies well above the solid, so the last ligand may leave more easily at a real step or island. A metal atom can also do so with one of the face's O, as at a kink, and in a further run with one halogen. Either can give etching, which may or may not be real. Where DFT's layers of a compound film's own elements, or of Al or Zn, gather into islands, atoms also pass straight between those and the solids, which can speed etching as well as growth, though a step's values are a lone adatom's. Other atoms first have to leave theirs.", "simulation": "Our own mean-field rate equations, with 15 sites a nm² and nothing fitted to measurements, ran from the clean face for up to 100 cycles. Residues can go on building up for thousands, so even a growth that isn't marked as still changing may later fall, or stop. By-products never return, one with a metal, Si or B but no C or H leaves no faster than its vapour pressure in that functional allows (where it isn't also a reactant, and the calculated solids and 100 Pa of O2 can make it up; RPBE's is often many powers of ten above the others', and can give false etching), and the face keeps its structure. In a cycle, residues stay on top and block the face, and a solid that their chemical potentials favour is only noted. The precursor was also run by itself, on the steps that all its cycles on this face share, and once more with its metal's carbides, nitrides, oxides and phosphides free to grow and one atomic layer of the film within reach. Any carbon of its own can also become graphite, with no barrier, in a third such run, and in no other. In those three its own O, and its N except on a nitride, are crowded as its other fragments are. No other solid has a surface of its own, so the model can miss the growth of an oxide that ends a real window. The cycles ended sooner only where they repeated exactly, or were very slow to integrate. Any others are marked as still changing if their deposit varied by over 5% plus 0.005 atoms a nm² in the last 30, unless they swing. A swing's mean can depend on the time steps. Bare foreign adatoms that are under 1e-20 a site name no solid, unless the face also holds islands of them, or bare carbon chains.", "crowding": "A fragment's binding weakens as in DFT's layers of it, or of one with the same two or more atoms other than H, and steeply beyond the densest, which a small cell can make too sharp for a large ligand. Any other, and NH3, is raised by the layer's spreading pressure times its van der Waals footprint, and if it's volatile by at most its binding. Any attraction in DFT's layers is left out, unless single atoms gather into islands. A gas with a calculated vapour pressure counts as volatile above 1e-4 Pa, a sharp switch that can itself start or stop the growth. Only this cycle's own layers lend their curves, so another cycle on this face may crowd the same fragment differently. A molecule that may lie on top of the layer takes almost no room, so one that evaporates slowly can pile up past a layer. A metal complex's saddle is raised as its reactants are, and any other by the mean of its two sides. There are no hydrogen bonds between unlike species, so NH3 and H2O are hindered too much. In 5678 of our rev-vdW-DF2 calculations of a fragment or a saddle in a layer of another, made after this rule was chosen, the mean rise was 0.52 eV, and 0.80 eV by this rule, whose mean error was 0.50 eV (77% of the rises' mean size). 40% of those layers were of O, CO, Cl or F, and 75% on pure metals. A full layer can jam, since a step's products need their whole size in it, which can give a false lack of growth. Growth can be very sensitive to those sizes: making one residue 7% smaller cut one cycle's a hundredfold, and giving fragments that differ only in H their own sizes, in place of one, moved some onsets by over 200 K, in several functionals alike. The model also assumes that H crowds only H, that bare metal atoms crowd only each other, that a co-reactant's own O, N, halogen, Si, B, Al or Zn species crowd only each other (but for O beside a halide or oxide precursor), and that all the rest crowd each other. In DFT's layers those groups do crowd each other. The assumption stands in for a real layer's defects and for reactions on top of it, so the groups' amounts can add up to more than a real face holds. One further run has a single group. Where a layer was calculated in two cells, and its lone fragment binds more strongly in the wider one than in the narrower, that gain is left out, as is any smaller repulsion."}, "checks_against_measurements": ["This model missed our pass mark against published processes (70% of each outcome right, and temperatures within 50 K, better than guessing their median and 75% in order). So did an earlier version, whose cases guided its changes. It ran at its own doses, on flat faces, and is fitted to no case, but wasn't built blind to any. Growth counted, self-limited or not, at any temperature that the paper tried, unless one foreign solid stayed favoured. The figures are rev-vdW-DF2's. Its new cases are too few for a pass. Of 6 processes that grew the metal, it grew it in 3, but all of those are just old cases with one more dose. In 6 that grew an oxide or a nitride, it grew no metal, but nothing else either. For 7 precursors, its temperatures of decomposition were a mean 219 K from the published ones (42% of the absolute temperature; +162 K with its sign), or 120 K (23%; +40 K) if their carbon can become graphite, against 85 K for guessing their median. Many of the published ones are only upper bounds, and one is disputed. On the old cases, which are no test of the changes, it grew the metal in 19 of the 24 that did (RPBE in 4, and rev-vdW-DF2 in 2 if every adsorbate crowds every other), and wrongly in 3 of the 11 that didn't. It was off by 78 K (16%; +58 K) in 18 lowest reported temperatures of growth, against 47 K for guessing, and by 267 K (50%; +255 K) in 8 of decomposition, or 126 K (24%; +37 K) with graphite, against 86 K. Temperatures outside 50 to 650 °C count as those ends, and without graphite 9 of the 15 precursors didn't decompose below 650 °C. Most of the processes that grew the metal burn the ligands of Ru, Rh or Ir, and none confirms the model's growth from a chloride, or of a silicide or an aluminide.", "Against the tabulated enthalpies of 26 whole reactions of 12 precursors (halides, carbonyls and RuO₄), for each molecule of precursor, the mean absolute error was 1.57 eV (47% of the mean size) in rev-vdW-DF2, 1.59 (47%) in r²SCAN+rVV10, 1.94 (57%) in optB88-vdW and 1.76 (52%) in RPBE. Every one was too far uphill in every method, so the methods' spread doesn't show this error. VASP repeated three of them in all but RPBE, and was a further 0.05 to 0.36 eV uphill (2% to 13% of the error). In rev-vdW-DF2, 93 differences between them of over 0.3 eV (5.1 on average) were 15% off, and 95% had the right sign. So rev-vdW-DF2 missed our pass mark (0.5 eV and 15%). For 3 that burn two precursors' ligands, the mean absolute error was 5.53 eV (8.9% of the mean size) in rev-vdW-DF2, 4.46 (7.1%) in r²SCAN+rVV10, 5.67 (9.1%) in optB88-vdW and 4.88 (7.8%) in RPBE. So rev-vdW-DF2 missed our pass mark (the same).", "Against 15 barriers of small molecules on Ru, Rh, Ir and NiAl, derived from measurements (three are those of functionals that match molecular beams, one of them RPBE), the mean absolute error was 0.41 eV (46% of the mean size) in rev-vdW-DF2, 0.50 (55%) in r²SCAN+rVV10, 0.35 (39%) in optB88-vdW and 0.16 (18%) in RPBE. On average rev-vdW-DF2 put the 7 from the gas 0.56 eV (77%) too low, the 5 splittings on the surface 0.29 eV (31%) too low and the 3 recombinations 0.28 eV (22%) too high. In rev-vdW-DF2, 29 differences between them of over 0.2 eV (0.87 on average) were 58% off, and 86% had the right sign. So rev-vdW-DF2 missed our pass mark (0.2 eV and 25%, with differences under 50% off and 85% right in sign). RPBE met it. Trends between faces are barely tested. No measured case had a halogen, a precursor or a large ligand, or was on Mo or a silicide.", "Against 9 binding energies of H, O and small molecules on Ru, Rh and Ir, derived from measurements, the mean absolute error was 0.33 eV (29% of the mean size) in rev-vdW-DF2, 0.49 (43%) in r²SCAN+rVV10, 0.33 (29%) in optB88-vdW and 0.29 (25%) in RPBE. In rev-vdW-DF2, all of them were too strong. RPBE's error is mostly that of NH₃ and two alkanes, which it binds too weakly or not at all. In rev-vdW-DF2, 7 differences between them of over 0.2 eV (0.61 on average) were 25% off, and 100% had the right sign. So rev-vdW-DF2 missed our pass mark (0.2 eV and 25%, with differences under 50% off and 85% right in sign). Trends between faces are barely tested. No measured case had a halogen, a precursor or a large ligand, or was on Mo or a compound."], "this_network": {"fragments": 64, "steps": {"with a saddle": 112, "with no saddle on their lowest proposed path": 1, "with an estimated top": 3}, "layers": 18}, "how_steps_are_given": "Each functional's list is the reaction energy and the barrier (electronic, in eV), and log10 of the rate constant per second at 200, 300 and 400 °C. All are for the bare face, and count from reactants that lie apart, so crowding changes them. A rate is the constant times each reactant's coverage, and a landing's is for one site at its dose's pressure. The bonds and the prefactor are rev-vdW-DF2's, and the prefactor goes with the electronic barrier at 300 °C. The lists of fastest steps rank only scissions, chosen transfers and desorption, and not additions or most other reverse steps, which may be faster.", "cycle": {"simulation": "rev-vdW-DF2's at 525 °C", "outcome": "self-limited growth", "its last cycle's balance for each Mo atom, to two figures, without traces but with side reactions, which an endless supply of gas can make huge": "Mo(N(CH3)2)4(g) + 7.5e+07 HCOOH(g) → Mo(s) + 7.5e+07 CO2(g) + 74 CO(g) + 7.5e+07 H2(g) + 2 N2(g) + 58 H2O(g)", "route": "One closed route along that cycle's net flows, for one unit of Mo. Others run beside it, so its net reaction needn't be the balance.", "net": {"reaction": "Mo(N(CH3)2)4(g) + 8 HCOOH(g) → Mo(s) + 16 CO(g) + 20 H2(g) + 2 N2(g)", "electronic energy, and free energy at 200, 300 and 400 °C with each gas at 1 bar, in eV": {"rev-vdW-DF2": [22.45, -1.13, -5.02, -8.94], "r²SCAN+rVV10": [24.84, 1.26, -2.63, -6.56], "optB88-vdW": [21.12, -2.46, -6.35, -10.27], "RPBE": [18.69, -4.89, -8.78, -12.7]}, "agreement": "The functionals agree on the sign at 300 °C, where they differ by up to 6.15 eV, or 108% of its mean size.", "by_other_methods": {"about": "Enthalpy at 298 K, partly from measurement. The gases and the solid's free atoms are in each method, in Gaussians, with rev-vdW-DF2's vibrations. The atoms condense by their elements' measured enthalpies of sublimation (CRC Handbook, 2000), and a compound forms from its elements in rev-vdW-DF2. It has no spin–orbit coupling, whose lowering of a heavy atom would put deposition further downhill. No rate or simulation uses it. Against the tabulated enthalpies of 12 reductions of gaseous halides and oxides by H₂, the mean absolute error was 0.46 eV (20% of the mean size) in ωB97M-V, 0.55 (23%) in ωB97M(2) and 0.35 (15%) in CCSD(T). So ωB97M-V missed our pass mark (0.5 eV and 15%). On the 26 reactions by which the slabs' methods were checked, the mean absolute error was 0.72 eV (21% of the mean size) in ωB97M-V, 0.85 (25%) in ωB97M(2) and 0.32 (9.4%) in CCSD(T). On the 3 that burn ligands, the mean absolute error was 1.68 eV (2.7% of the mean size) in ωB97M-V, 1.68 (2.7%) in ωB97M(2) and 0.32 (2.1%) in CCSD(T) (on the 1 that gave a value). No scored case had Rh or Ir.", "enthalpy_at_25_°C_eV": {"CCSD(T)": 11.37, "ωB97M-V": 12.86, "ωB97M(2)": 12.39}}}, "doses": [{"dose": "Mo(N(CH3)2)4", "sum": "Mo(N(CH3)2)4(g) + 8 O* → Mo(s) + 8 CO(g) + 12 H2(g) + 2 N2(g)", "steps": [{"step": "Mo(N(CH3)2)4(g) → Mo(N(CH3)2)4*", "rev-vdW-DF2": [-4.01, 0.0, 3.7, 3.6, 3.6], "r²SCAN+rVV10": [-4.4, 0.0, 3.7, 3.6, 3.6], "optB88-vdW": [-3.98, 0.0, 3.7, 3.6, 3.6], "RPBE": [-0.48, 0.0, -0.5, -1.3, -1.8]}, {"step": "Mo(N(CH3)2)4* → Mo(N(CH3)2)3* + N(CH3)2*", "rev-vdW-DF2": [-1.55, 0.05, 12.4, 12.5, 12.6], "r²SCAN+rVV10": [-1.57, 0.05, 12.4, 12.5, 12.5], "optB88-vdW": [-1.57, 0.04, 12.5, 12.6, 12.6], "RPBE": [-2.1, 0.0, 13.0, 13.1, 13.1], "bonds_at_the_saddle": "Mo–N 2.77 Å", "log10_prefactor": 12.9}, {"step": "Mo(N(CH3)2)3* → Mo(N(CH3)2)2* + N(CH3)2*", "rev-vdW-DF2": [-0.82, 0.54, 7.4, 8.4, 9.0], "r²SCAN+rVV10": [-0.87, 0.54, 7.3, 8.3, 9.0], "optB88-vdW": [-0.78, 0.54, 7.3, 8.3, 9.0], "RPBE": [-0.64, 0.5, 7.8, 8.7, 9.3], "bonds_at_the_saddle": "Mo–N 2.90 Å", "log10_prefactor": 13.1}, {"step": "Mo(N(CH3)2)2* → Mo(CH3NCH2)(N(CH3)2)* + H*", "rev-vdW-DF2": [-0.77, 0.82, 5.5, 6.7, 7.5], "r²SCAN+rVV10": [-0.88, 0.84, 5.3, 6.5, 7.4], "optB88-vdW": [-0.64, 0.95, 4.1, 5.6, 6.6], "RPBE": [-0.55, 1.03, 3.3, 4.9, 6.0], "bonds_at_the_saddle": "C–H 1.37 Å", "log10_prefactor": 13.9}, {"step": "Mo(CH3NCH2)(N(CH3)2)* → Mo(N(CH3)2)* + CH3NCH2*", "rev-vdW-DF2": [0.54, 0.98, 2.6, 4.5, 5.8], "r²SCAN+rVV10": [0.56, 1.04, 2.1, 4.0, 5.3], "optB88-vdW": [0.53, 0.95, 2.9, 4.7, 6.0], "RPBE": [0.47, 0.94, 3.2, 4.9, 6.1], "bonds_at_the_saddle": "Mo–N 2.92 Å", "log10_prefactor": 13.1}, {"step": "Mo(N(CH3)2)* → Mo* + N(CH3)2*", "rev-vdW-DF2": [-0.13, 0.48, 7.9, 8.7, 9.4], "r²SCAN+rVV10": [-0.15, 0.46, 8.1, 9.0, 9.5], "optB88-vdW": [-0.12, 0.48, 7.9, 8.7, 9.3], "RPBE": [-0.07, 0.55, 7.1, 8.1, 8.8], "bonds_at_the_saddle": "Mo–N 2.54 Å", "log10_prefactor": 13.0}, {"step": "N(CH3)2* → CH3NCH2* + H*", "times": "3", "rev-vdW-DF2": [-0.8, 0.67, 7.1, 8.1, 8.8], "r²SCAN+rVV10": [-0.91, 0.65, 7.3, 8.3, 8.9], "optB88-vdW": [-0.7, 0.78, 5.9, 7.1, 8.0], "RPBE": [-0.68, 0.76, 6.1, 7.3, 8.1], "bonds_at_the_saddle": "C–H 1.40 Å", "log10_prefactor": 14.0}, {"step": "CH3NCH2* → CH3NCH* + H*", "times": "4", "rev-vdW-DF2": [-0.65, 0.35, 10.7, 11.2, 11.5], "r²SCAN+rVV10": [-0.75, 0.35, 10.7, 11.2, 11.5], "optB88-vdW": [-0.62, 0.38, 10.4, 10.9, 11.3], "RPBE": [-0.59, 0.38, 10.4, 10.9, 11.3], "bonds_at_the_saddle": "C–H 1.55 Å", "log10_prefactor": 14.3}, {"step": "CH3NCH* → CH3N* + CH*", "times": "4", "rev-vdW-DF2": [-1.0, 0.79, 5.2, 6.6, 7.6], "r²SCAN+rVV10": [-1.09, 0.85, 4.6, 6.1, 7.2], "optB88-vdW": [-1.04, 0.75, 5.6, 7.0, 7.9], "RPBE": [-1.05, 0.79, 5.2, 6.6, 7.6], "bonds_at_the_saddle": "C–N 1.96 Å", "log10_prefactor": 13.5}, {"step": "CH3N* → CH2N* + H*", "times": "4", "rev-vdW-DF2": [-0.17, 0.48, 8.4, 9.0, 9.5], "r²SCAN+rVV10": [-0.22, 0.47, 8.4, 9.0, 9.5], "optB88-vdW": [-0.12, 0.54, 7.6, 8.4, 9.0], "RPBE": [-0.05, 0.58, 7.2, 8.1, 8.7], "bonds_at_the_saddle": "C–H 1.56 Å", "log10_prefactor": 13.2}, {"step": "CH2N* → HCN* + H*", "times": "4", "rev-vdW-DF2": [-0.71, 0.38, 10.4, 10.9, 11.2], "r²SCAN+rVV10": [-0.86, 0.31, 11.2, 11.5, 11.8], "optB88-vdW": [-0.62, 0.48, 9.3, 10.0, 10.5], "RPBE": [-0.59, 0.49, 9.3, 9.9, 10.4], "bonds_at_the_saddle": "C–H 1.35 Å", "log10_prefactor": 14.2}, {"step": "HCN* → CN* + H*", "times": "4", "rev-vdW-DF2": [-0.12, 1.12, 2.9, 4.8, 6.1], "r²SCAN+rVV10": [-0.18, 1.14, 2.7, 4.6, 5.9], "optB88-vdW": [-0.11, 1.14, 2.7, 4.6, 5.9], "RPBE": [-0.08, 1.16, 2.5, 4.4, 5.8], "bonds_at_the_saddle": "C–H 1.65 Å", "log10_prefactor": 14.6}, {"step": "CN* → C* + N*", "times": "4", "rev-vdW-DF2": [-0.51, 1.45, -1.8, 0.8, 2.7], "r²SCAN+rVV10": [-0.58, 1.51, -2.5, 0.3, 2.2], "optB88-vdW": [-0.52, 1.43, -1.6, 1.0, 2.8], "RPBE": [-0.43, 1.41, -1.4, 1.2, 3.0], "bonds_at_the_saddle": "C–N 1.88 Å", "log10_prefactor": 13.6}, {"step": "CH* → C* + H*", "times": "4", "rev-vdW-DF2": [-0.01, 1.11, 2.3, 4.2, 5.5], "r²SCAN+rVV10": [-0.03, 1.18, 1.5, 3.5, 4.9], "optB88-vdW": [0.04, 1.17, 1.6, 3.6, 5.0], "RPBE": [0.16, 1.24, 0.9, 3.0, 4.5], "bonds_at_the_saddle": "C–H 1.53 Å", "log10_prefactor": 13.9}, {"step": "C* + O* → CO*", "times": "8", "rev-vdW-DF2": [1.73, 2.56, -13.8, -9.0, -5.7], "r²SCAN+rVV10": [1.88, 2.79, -16.1, -11.0, -7.4], "optB88-vdW": [1.71, 2.54, -13.5, -8.8, -5.5], "RPBE": [1.4, 2.42, -12.3, -7.8, -4.7], "bonds_at_the_saddle": "C–O 1.88 Å", "log10_prefactor": 13.5}, {"step": "CO* → CO(g)", "times": "8", "rev-vdW-DF2": [1.97, 1.97, -4.7, -1.1, 1.4], "r²SCAN+rVV10": [2.17, 2.17, -6.7, -2.8, -0.1], "optB88-vdW": [1.91, 1.91, -4.0, -0.5, 1.8], "RPBE": [1.45, 1.45, 0.9, 3.5, 5.3], "log10_prefactor": 16.2}, {"step": "2 N* → N2*", "times": "2", "rev-vdW-DF2": [1.97, 2.59, -13.7, -8.9, -5.6], "r²SCAN+rVV10": [2.1, 2.78, -15.8, -10.7, -7.0], "optB88-vdW": [2.07, 2.63, -14.1, -9.3, -5.8], "RPBE": [2.01, 2.6, -13.8, -9.0, -5.6], "bonds_at_the_saddle": "N–N 1.82 Å", "log10_prefactor": 13.8}, {"step": "N2* → N2(g)", "times": "2", "rev-vdW-DF2": [1.61, 1.61, -0.6, 2.4, 4.4], "r²SCAN+rVV10": [1.8, 1.8, -2.6, 0.7, 3.0], "optB88-vdW": [1.5, 1.5, 0.6, 3.3, 5.2], "RPBE": [0.78, 0.78, 8.3, 9.7, 10.6], "log10_prefactor": 16.5}, {"step": "2 H* → H2*, with no saddle by assumption", "times": "12", "note": "Many starts of H2* fell apart as they relaxed on the learned potential PET-MAD, so the simulation lets it split and rejoin with no saddle, beside any path that has one. DFT didn't test that.", "reaction_energy_eV": {"rev-vdW-DF2": 1.01, "r²SCAN+rVV10": 1.13, "optB88-vdW": 0.99, "RPBE": 0.95}}, {"step": "H2* → H2(g)", "times": "12", "rev-vdW-DF2": [0.4, 0.4, 10.5, 11.1, 11.6], "r²SCAN+rVV10": [0.49, 0.49, 9.5, 10.3, 10.9], "optB88-vdW": [0.35, 0.35, 11.0, 11.6, 11.9], "RPBE": [0.21, 0.21, 12.6, 12.8, 13.0], "log10_prefactor": 14.7}, {"step": "Mo* → Mo(s)", "reaction_energy_eV": {"rev-vdW-DF2": -1.12, "r²SCAN+rVV10": -1.18, "optB88-vdW": -1.03, "RPBE": -0.99}}]}, {"dose": "HCOOH", "sum": "8 HCOOH(g) → 8 CO(g) + 8 H2(g) + 8 O*", "steps": [{"step": "HCOOH(g) → HCOOH*", "times": "8", "rev-vdW-DF2": [-1.69, 0.0, 5.1, 5.0, 5.0], "r²SCAN+rVV10": [-1.93, 0.0, 5.1, 5.0, 5.0], "optB88-vdW": [-1.72, 0.0, 5.1, 5.0, 5.0], "RPBE": [-0.67, 0.0, 5.1, 5.0, 5.0]}, {"step": "HCOOH* → COOH* + H*", "times": "8", "rev-vdW-DF2": [-0.42, 0.42, 10.2, 10.8, 11.2], "r²SCAN+rVV10": [-0.53, 0.41, 10.3, 10.9, 11.3], "optB88-vdW": [-0.34, 0.49, 9.4, 10.1, 10.7], "RPBE": [-0.51, 0.29, 11.6, 12.0, 12.2], "bonds_at_the_saddle": "C–H 1.40 Å", "log10_prefactor": 14.5}, {"step": "COOH* → CO* + OH*", "times": "8", "rev-vdW-DF2": [-1.19, 0.37, 9.3, 10.0, 10.4], "r²SCAN+rVV10": [-1.26, 0.44, 8.6, 9.4, 9.9], "optB88-vdW": [-1.26, 0.32, 9.9, 10.4, 10.8], "RPBE": [-1.15, 0.38, 9.2, 9.8, 10.3], "bonds_at_the_saddle": "C–O 1.84 Å", "log10_prefactor": 13.2}, {"step": "CO* → CO(g)", "times": "8", "values": "as above"}, {"step": "OH* → H* + O*", "times": "8", "rev-vdW-DF2": [-1.12, 0.65, 8.0, 8.9, 9.6], "r²SCAN+rVV10": [-1.17, 0.69, 7.6, 8.6, 9.3], "optB88-vdW": [-1.12, 0.7, 7.4, 8.5, 9.2], "RPBE": [-1.11, 0.64, 8.1, 9.0, 9.7], "bonds_at_the_saddle": "O–H 1.16 Å", "log10_prefactor": 14.6}, {"step": "2 H* → H2*, with no saddle by assumption", "times": "8", "values": "as above"}, {"step": "H2* → H2(g)", "times": "8", "values": "as above"}]}]}, "competing_reactions": {"fastest_steps_of_each_reactant_and_ligand": {"Mo(N(CH3)2)4*": [{"step": "Mo(N(CH3)2)4* → Mo(N(CH3)2)3* + N(CH3)2*", "values": "as above"}, {"step": "Mo(N(CH3)2)4* → Mo(CH3NCH2)(N(CH3)2)3* + H*", "rev-vdW-DF2": [-1.2, 0.39, 10.0, 10.6, 10.9], "r²SCAN+rVV10": [-1.3, 0.44, 9.6, 10.2, 10.6], "optB88-vdW": [-1.07, 0.45, 9.4, 10.0, 10.5], "RPBE": [-1.12, 0.21, 11.9, 12.1, 12.3], "bonds_at_the_saddle": "C–H 1.51 Å", "log10_prefactor": 14.0}, {"step": "Mo(N(CH3)2)4* + H* → Mo(N(CH3)2)3* + HN(CH3)2*", "rev-vdW-DF2": [-0.8, 1.39, -1.6, 1.0, 2.8], "r²SCAN+rVV10": [-0.75, 1.47, -2.4, 0.3, 2.2], "optB88-vdW": [-0.86, 1.42, -2.0, 0.6, 2.5], "RPBE": [-1.62, 1.33, -1.0, 1.5, 3.2], "bonds_at_the_saddle": "Mo–N 2.28 Å, N–H 1.35 Å", "log10_prefactor": 13.2}, {"step": "Mo(N(CH3)2)4* → Mo(N(CH3)2)4(g)", "rev-vdW-DF2": [4.01, 4.01, -20.4, -13.1, -7.9], "r²SCAN+rVV10": [4.4, 4.4, -24.6, -16.5, -10.9], "optB88-vdW": [3.98, 3.98, -20.1, -12.8, -7.7], "RPBE": [0.48, 0.48, 13.0, 13.1, 13.1], "log10_prefactor": 22.2}], "HCOOH*": [{"step": "HCOOH* → HCO* + OH*", "rev-vdW-DF2": [-1.5, 0.25, 11.0, 11.5, 11.7], "r²SCAN+rVV10": [-1.63, 0.28, 10.7, 11.2, 11.5], "optB88-vdW": [-1.49, 0.22, 11.3, 11.7, 12.0], "RPBE": [-1.39, 0.21, 11.4, 11.8, 12.0], "bonds_at_the_saddle": "C–O 1.89 Å", "log10_prefactor": 13.7}, {"step": "HCOOH* → COOH* + H*", "values": "as above"}, {"step": "HCOOH* → CHOH* + O*", "rev-vdW-DF2": [-1.13, 0.38, 9.3, 10.0, 10.5], "r²SCAN+rVV10": [-1.21, 0.4, 9.1, 9.8, 10.3], "optB88-vdW": [-1.1, 0.36, 9.5, 10.1, 10.6], "RPBE": [-1.12, 0.39, 9.2, 9.9, 10.4], "bonds_at_the_saddle": "O–C 1.92 Å", "log10_prefactor": 13.3}, {"step": "HCOOH* → HCOOH(g)", "rev-vdW-DF2": [1.69, 1.69, 0.1, 3.2, 5.3], "r²SCAN+rVV10": [1.93, 1.93, -2.5, 1.0, 3.5], "optB88-vdW": [1.72, 1.72, -0.2, 2.9, 5.0], "RPBE": [0.67, 0.67, 11.0, 12.1, 12.9], "log10_prefactor": 18.0}], "N(CH3)2*": [{"step": "N(CH3)2* → CH3NCH2* + H*", "values": "as above"}, {"step": "N(CH3)2* + HCOOH* → HN(CH3)2* + HCOO*", "rev-vdW-DF2": [-0.39, 0.71, 5.9, 7.2, 8.1], "r²SCAN+rVV10": [-0.42, 0.72, 5.8, 7.1, 8.0], "optB88-vdW": [-0.4, 0.75, 5.5, 6.9, 7.8], "RPBE": [-0.59, 0.6, 7.1, 8.2, 8.9], "bonds_at_the_saddle": "O–H 0.99 Å, N–H 2.30 Å", "log10_prefactor": 13.5}]}, "the_precursor_alone": {"about": "One dose and purge of the precursor on the clean face at 400 °C, in rev-vdW-DF2's simulation.", "gases_given_off_less_taken_up_per_nm2": {"H2(g)": 12, "Mo(N(CH3)2)4(g)": -1.0, "N2(g)": 0.11}, "left_on_each_nm2": {"N*": 3.9, "C2*": 3.8, "C*": 0.65}, "one_of_its_routes": "Mo(N(CH3)2)4(g) → Mo(s) + 12 H2(g) + 4 C2* + 4 N*", "steps": [{"step": "Mo(N(CH3)2)4(g) → Mo(N(CH3)2)4*", "values": "as above"}, {"step": "Mo(N(CH3)2)4* → Mo(N(CH3)2)3* + N(CH3)2*", "values": "as above"}, {"step": "Mo(N(CH3)2)3* → Mo(N(CH3)2)2* + N(CH3)2*", "values": "as above"}, {"step": "Mo(N(CH3)2)2* → Mo(CH3NCH2)(N(CH3)2)* + H*", "values": "as above"}, {"step": "Mo(CH3NCH2)(N(CH3)2)* → Mo(N(CH3)2)* + CH3NCH2*", "values": "as above"}, {"step": "Mo(N(CH3)2)* → Mo* + N(CH3)2*", "values": "as above"}, {"step": "N(CH3)2* → CH3NCH2* + H*", "times": "3", "values": "as above"}, {"step": "CH3NCH2* → CH3NCH* + H*", "times": "4", "values": "as above"}, {"step": "CH3NCH* → CH3N* + CH*", "times": "4", "values": "as above"}, {"step": "CH3N* → CH2N* + H*", "times": "4", "values": "as above"}, {"step": "CH2N* → HCN* + H*", "times": "4", "values": "as above"}, {"step": "HCN* → CN* + H*", "times": "4", "values": "as above"}, {"step": "CN* → C* + N*", "times": "4", "values": "as above"}, {"step": "CH* → C* + H*", "times": "4", "values": "as above"}, {"step": "2 C* → C2*", "times": "4", "rev-vdW-DF2": [-0.13, 1.65, -4.3, -1.3, 0.9], "r²SCAN+rVV10": [-0.1, 1.72, -5.0, -1.9, 0.4], "optB88-vdW": [-0.21, 1.57, -3.5, -0.6, 1.4], "RPBE": [-0.35, 1.39, -1.5, 1.1, 2.8], "bonds_at_the_saddle": "C–C 2.06 Å", "log10_prefactor": 13.2}, {"step": "2 H* → H2*, with no saddle by assumption", "times": "12", "values": "as above"}, {"step": "H2* → H2(g)", "times": "12", "values": "as above"}, {"step": "Mo* → Mo(s)", "values": "as above"}]}, "by_thermodynamics": {"about": "Each reactant's most favourable overall reaction by itself or with the film, whatever its rate, among the calculated solids and this network's gases, by rev-vdW-DF2's free energy at 300 °C.", "Mo(N(CH3)2)4": {"reaction": "23 Mo(s) + Mo(N(CH3)2)4(g) → 8 Mo2C(s) + 4 Mo2N(s) + 12 H2(g)", "electronic energy, and free energy at 200, 300 and 400 °C with each gas at 1 bar, in eV": {"rev-vdW-DF2": [-6.61, -15.47, -16.73, -18.03], "r²SCAN+rVV10": [-4.98, -13.84, -15.09, -16.4], "optB88-vdW": [-6.14, -14.99, -16.25, -17.55], "RPBE": [-2.38, -11.24, -12.49, -13.79]}, "agreement": "The functionals agree on the sign at 300 °C, where they differ by up to 4.24 eV, or 28% of its mean size."}, "HCOOH": {"reaction": "3 Mo(s) + HCOOH(g) → Mo2C(s) + MoO2(s) + H2(g)", "electronic energy, and free energy at 200, 300 and 400 °C with each gas at 1 bar, in eV": {"rev-vdW-DF2": [-2.92, -2.76, -2.68, -2.61], "r²SCAN+rVV10": [-3.05, -2.89, -2.81, -2.74], "optB88-vdW": [-3.18, -3.03, -2.95, -2.87], "RPBE": [-1.71, -1.56, -1.48, -1.4]}, "agreement": "The functionals agree on the sign at 300 °C, where they differ by up to 1.47 eV, or 59% of its mean size."}}, "decomposition_in_the_gas": {"method": "Single points in Gaussian bases in our DFT code, on PBE0-D3(BJ) structures, for the single steps that a search with the learned potential OrbMol-v2 found likeliest. Saddles have transition-state theory's rates, and bonds that break without one a ceiling, from rejoining at every collision. The rates are for 10 Pa of the vapour in 100 Pa of N2, and are forward ones alone, so less is lost where the products rejoin. Surfaces, chains and routes of several steps aren't counted, and can be far faster. Against 5 measured rates of silanes' and aluminium alkyls' eliminations at high pressure, the rates were off by a mean factor of 18.1 in ωB97M-V, 19.8 in PBE0-D3(BJ) and 86.0 in r²SCAN-D4. As free-energy barriers, in ωB97M-V, 8 differences between them of over 0.2 eV (0.68 on average) were 29% off, and 100% had the right sign. So ωB97M-V missed our pass mark (tenfold, with differences under 50% off and 85% right in sign). No transition metal's rate was checked, nor the slowing at low pressure. These rates aren't in the simulation.", "Mo(N(CH3)2)4": {"fastest_at_400_°C": "Mo(N(CH3)2)4 → Mo(N(CH3)2)3(CH3N) + CH3", "log10 of a ceiling on the calculated channels' forward rate per second at 200, 300 and 400 °C": {"ωB97M-V": [-1.0, 2.5, 5.1], "PBE0-D3(BJ)": [0.7, 4.1, 6.2], "r²SCAN-D4": [4.8, 6.6, 6.8], "ωB97M(2)": [0.7, 4.1, 6.2]}}, "HCOOH": {"fastest_at_400_°C": "HCOOH → H2O + CO", "log10 of the calculated channels' forward rate per second at 200, 300 and 400 °C": {"ωB97M-V": [-18.4, -13.1, -9.4], "PBE0-D3(BJ)": [-18.0, -12.8, -9.1], "r²SCAN-D4": [-16.7, -11.7, -8.2], "ωB97M(2)": [-18.3, -13.0, -9.3], "CCSD(T)": [-18.4, -13.1, -9.3]}}}}, "simulated_growth": {"about": "Simulated every 25 °C. Growth is the metal's atoms a nm² in the last cycle, and counts from 0.15. It's unlimited, as in chemical vapour deposition, if it's over 30 or if a dose of the precursor by itself still deposits over a quarter as much after 200 to 1,900 s of it, on the shared steps, which lack any traps or routes that this cycle's add. That deposit may then still be changing, by tenfold or more. What one reactant deposits otherwise is named at about that share, and etching is a net loss of the metal. Such rates assume an endless supply of gas. Self-limited growth needn't be saturated, since the cycle may clear the residues that stop a reactant by itself. A window is where growth is self-limited, the metal's share of the deposit is within 9 at.% of the film's, the precursor doesn't go on depositing with its residues, and no foreign solid is named. One is named only if it's favoured at the end of every dose (in unlimited growth, of the precursor's), among the elements and the incomplete set of compounds, nearly all binary, that were calculated. The face also has to hold over one atom a nm² of each of its foreign elements, even if only in whole ligands, so a solid may be favoured within a window too. Of several, the one that gains most for each of its atoms is named, though another may be more stable. All four functionals put every checked deposition from a halide, a carbonyl or RuO4 too far uphill, by about half of its enthalpy's mean size, so a lack of growth, or etching, may be false even where they agree.", "doubt": "The precursor's carbon has no sink in the model's main runs, so any that stays shuts the face, and limits the growth by assumption. A lack of deposition by the precursor alone, or a window's upper end, is therefore no sign that it's stable. In the other limit, if its carbon can also become graphite with no barrier, which may be too easy, the precursor alone first goes on depositing at 525 °C in rev-vdW-DF2. Only bare C atoms and chains become graphite, so any other fragments can jam the face, and delay that by over 100 K. Near or below the simulated amounts of O*, DFT's layers rebuild the face or react, so their saturation is unsure, and a real face may go on reacting.", "rev-vdW-DF2": {"outcomes": {"50 to 400 °C": "no growth of Mo, with solid MoO2 favoured", "425 to 500 °C": "no growth of Mo", "525 to 650 °C": "self-limited growth"}, "°C": [100, 150, 200, 250, 300, 350, 400], "Mo in a cycle": [0.013, 0, 0, 0, 0, 0, 0.0055], "Mo from the precursor alone, with no sink for its carbon": [0, 0, 0, 0, 0, 0, 0], "Mo from the precursor alone, if its residues can form solids, and its carbon graphite, with no barrier": [0.0064, 0, 0, 0, 0, 0, 0], "still_changing_in_the_last_cycle": "75 and 225 °C", "earlier_cycles_that_did_grow_where_the_last_doesn't,_if_ten_or_more": {"75 °C": 42}, "C left in broken ligands by its first dose": [9.6, 9.5, 8.9, 8.9, 8.8, 8.6, 8.3], "at_400_°C_where_the_cycles_give_no_growth": {"left_on_each_nm2": {"O*": 14, "N*": 8.0}, "most_limiting_step": "2 N* → N2*, in the dose and purge of HCOOH. Its barrier on the bare face is 2.59 eV. Made ten times faster both ways, it raises the growth a few cycles later from 0.0055 to 0.031, the most of 41 tried that pile up no residue. Over the last 20 of 200 more cycles the mean growth is 0.031 with that haste, and 0.0055 without."}}, "r²SCAN+rVV10": {"outcomes": {"50 °C": "no growth of Mo, with solid MoO2 favoured", "75 to 100 °C": "self-limited growth, with solid MoO2 favoured", "125 to 475 °C": "no growth of Mo, with solid MoO2 favoured", "500 to 550 °C": "no growth of Mo", "575 to 650 °C": "self-limited growth"}, "°C": [100, 150, 200, 250, 300, 350, 400], "Mo in a cycle": [0.41, 0, 0, 0, 0, 0, 0], "Mo from the precursor alone, with no sink for its carbon": [0, 0, 0, 0, 0, 0, 0], "Mo from the precursor alone, if its residues can form solids, and its carbon graphite, with no barrier": [0, 0, 0, 0, 0, 0, 0], "still_changing_in_the_last_cycle": "100 to 125 and 250 °C", "earlier_cycles_that_did_grow_where_the_last_doesn't,_if_ten_or_more": {"125 °C": 51, "150 °C": 24}, "C left in broken ligands by its first dose": [8.2, 11, 9.1, 8.9, 8.9, 8.8, 8.7], "at_50_°C_where_the_cycles_give_no_growth": {"left_on_each_nm2": {"O*": 14, "H*": 14, "Mo(CH3NCH2)(N(CH3)2)*": 1.6, "C2H2*": 0.96}, "most_limiting_step": "Mo(CH3NCH2)(N(CH3)2)* → Mo(N(CH3)2)* + CH3NCH2*, in the dose and purge of HCOOH. Its barrier on the bare face is 1.04 eV. Made ten times faster both ways, it raises the growth a few cycles later from 0.021 to 0.13, the most of 22 tried that pile up no residue. Over the last 20 of 200 more cycles the mean growth is 0.13 with that haste, and 0.021 without."}}, "optB88-vdW": {"outcomes": {"50 to 75 °C": "self-limited growth, with solid MoO2 favoured", "100 to 425 °C": "no growth of Mo, with solid MoO2 favoured", "450 to 500 °C": "no growth of Mo", "525 to 650 °C": "self-limited growth"}, "°C": [100, 150, 200, 250, 300, 350, 400], "Mo in a cycle": [0.0069, 0, 0.0063, 0, 0, 0, 0.0063], "Mo from the precursor alone, with no sink for its carbon": [0, 0, 0, 0, 0, 0, 0], "Mo from the precursor alone, if its residues can form solids, and its carbon graphite, with no barrier": [0.027, 0, 0, 0, 0, 0, 0], "still_changing_in_the_last_cycle": "75 to 100 °C", "earlier_cycles_that_did_grow_where_the_last_doesn't,_if_ten_or_more": {"100 °C": 16}, "C left in broken ligands by its first dose": [10, 9.2, 8.9, 8.9, 8.8, 8.6, 8.1]}, "RPBE": {"outcomes": {"50 to 550 °C": "no growth of Mo, with solid Mo4O11 favoured", "575 to 650 °C": "no growth of Mo"}, "°C": [100, 150, 200, 250, 300, 350, 400], "Mo in a cycle": [0, 0, 0, 0, 0, 0, 0], "Mo from the precursor alone, with no sink for its carbon": [0, 0, 0, 0, 0, 0, 0], "Mo from the precursor alone, if its residues can form solids, and its carbon graphite, with no barrier": [0, 0, 0, 0, 0, 0, 0], "C left in broken ligands by its first dose": [2.9, 2.5, 2.5, 2.6, 2.0, 1.5, 1.1], "at_400_°C_where_the_cycles_give_no_growth": {"left_on_each_nm2": {"O*": 14, "N*": 3.6}, "most_limiting_step": "The face is still slowly filling with N, of which the doses remove less than they bring."}}, "rev-vdW-DF2, if every adsorbate crowds every other": {"50 to 375 °C": "no growth of Mo, with solid C favoured", "400 to 650 °C": "no growth of Mo, with solid MoO2 favoured"}}, "one_simulated_cycle": {"about": "Cycle 20 of rev-vdW-DF2's simulation at 525 °C, on each nm². Only the largest amounts are given.", "doses": [{"dose": "Mo(N(CH3)2)4", "gases_given_off_less_taken_up": {"H2(g)": 2.2, "CO(g)": 0.89, "N2(g)": 0.36, "Mo(N(CH3)2)4(g)": -0.18, "CO2(g)": 0.0078}, "left_after_its_purge": {"O*": 13, "N*": 6.8, "C*": 0.32, "C2*": 0.12}}, {"dose": "HCOOH", "gases_given_off_less_taken_up": {"HCOOH(g)": -14000000, "H2(g)": 14000000, "CO2(g)": 14000000, "CO(g)": 13, "H2O(g)": 11}, "left_after_its_purge": {"O*": 14, "N*": 6.8}}]}, "simulated_window_up_to_400_°C": {"rev-vdW-DF2": "none", "r²SCAN+rVV10": "none", "optB88-vdW": "none", "RPBE": "none", "agreement": "No functional has one.", "rev-vdW-DF2, if every adsorbate crowds every other": "none", "solids_within_a_cycle": "At 525 °C rev-vdW-DF2 favours solid MoC after Mo(N(CH3)2)4, by 0.30 eV an atom; and MoO2 after HCOOH, by 0.64 eV an atom. The model keeps such atoms on top, for another dose to remove, so a real film may be less pure, or that solid.", "self-limited growth, without the window's other conditions": {"rev-vdW-DF2": "none", "r²SCAN+rVV10": "75 to 100 °C", "optB88-vdW": "50 to 75 °C", "RPBE": "none"}}}